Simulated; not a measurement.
{"formula": "Ca6Sb2AsP", "space_group": "P2_1/c", "property": "dielectric response", "method": {"name": "r²SCAN perturbation theory for the field, and r²SCAN+rVV10 finite displacements for the vibrations, at 0 K", "program": "dft", "known_error": "In our tests against measurements, in r²SCAN, electronic permittivities of main-group and closed-shell compounds were typically 4% too high (65 crystals), and static ones under 20 were 4% off (85, mostly measured at room temperature)."}, "notes": ["In our tests on crystals that have gaps under 1.5 eV and no Pb or Bi, the electronic permittivity was up to 40% off.", "The indices and the reflectance, at normal incidence, hold well below the gap and above the vibrations, and the polarisability is by Clausius and Mossotti's relation. A single permittivity is a mean over directions, and the single index and the reflectance follow from the mean electronic permittivity. The principal indices are listed lowest first, and the birefringence is their spread.", "Tensors have x along a and y in the plane of a and b, and a Born tensor is that of the atom at its site's listed position, with a row for each direction of the field. An element's sites are numbered in the structure's order.", "The listed frequencies are harmonic, at Γ and transverse, with each degenerate set given once. Stability away from Γ wasn't calculated.", "The values leave out spin–orbit coupling.", "The remaining notes are on the crystal's structure and ground state.", "The gap in r²SCAN+rVV10 is typically 20 to 30% too narrow, by our tests."], "caution": "Some of these results are doubtful; see the notes after them.", "structure": {"cell": {"a": 7.446, "b": 7.862, "c": 12.933, "beta": 125.13}, "sites": [["Ca", "4e", 0.1357, 0.1926, 0.4413], ["Ca", "4e", 0.251, 0.6976, 0.4402], ["Ca", "4e", 0.3712, 0.0525, 0.2526], ["Sb", "4e", 0.2296, 0.0696, 0.7498], ["As", "2a", 0, 0, 0], ["P", "2d", 0.5, 0, 0.5]], "relaxed_in": "r²SCAN+rVV10", "starting_structure": "a calculated one from the Alexandria database"}, "values": {"static_permittivity": 19.7, "electronic_permittivity": 7.76, "ionic_permittivity": 12.0, "refractive_index": 2.79, "principal_refractive_indices": [2.759, 2.778, 2.82], "birefringence": 0.061, "reflectance_below_the_gap": 0.222, "electronic_polarisability_Å3_per_formula_unit": 51.2, "static_permittivity_tensor": [[16.0, 0, 0], [0, 16.2, 0], [0, 0, 27.1]], "electronic_permittivity_tensor": [[7.61, 0, 0], [0, 7.95, 0], [0, 0, 7.71]], "born_charges_e": [{"site": "Ca1", "mean": 2.16, "tensor": [[2.12, -0.06, -0.31], [-0.08, 2.3, -0.01], [-0.35, 0.02, 2.06]]}, {"site": "Ca2", "mean": 2.16, "tensor": [[2.14, 0.07, 0.31], [0.09, 2.29, -0.03], [0.36, 0.01, 2.06]]}, {"site": "Ca3", "mean": 2.06, "tensor": [[2.01, -0.36, 0.01], [-0.38, 1.96, 0], [0.01, 0.01, 2.21]]}, {"site": "Sb", "mean": -3.11, "tensor": [[-3.04, -0.11, 0], [0.1, -3.19, -0.02], [-0.02, -0.02, -3.09]]}, {"site": "As", "mean": -3.19, "tensor": [[-3.15, -0.19, 0.28], [0.23, -3.27, -0.1], [-0.18, -0.26, -3.15]]}, {"site": "P", "mean": -3.36, "tensor": [[-3.32, -0.18, -0.3], [0.23, -3.43, 0.14], [0.18, 0.29, -3.33]]}], "infrared_active_frequencies_cm-1": [37, 56, 65, 70, 79, 91, 91, 91, 96, 109, 109, 113, 118, 120, 138, 149, 154, 164, 166, 174, 181, 207, 209, 212, 214, 222, 234, 269, 273, 285, 285, 300, 305], "permittivity_that_each_adds": [0.0, 4.93, 0.79, 0.04, 0.0, 1.39, 0.0, 0.36, 0.05, 0.36, 0.08, 0.07, 0.13, 0.27, 0.22, 0.01, 0.43, 0.32, 0.14, 0.64, 0.09, 0.12, 0.04, 0.12, 0.03, 0.07, 0.0, 0.17, 0.34, 0.37, 0.08, 0.26, 0.06], "other_optical_frequencies_cm-1": [57, 66, 68, 69, 73, 83, 101, 102, 107, 115, 121, 146, 154, 171, 175, 179, 191, 199, 201, 205, 212, 239, 259, 264], "highest_polar_longitudinal_frequency_cm-1": 321}, "ground_state": {"method": "r²SCAN+rVV10", "program": "dft", "energy_above_hull_meV_per_atom": 13, "magnetic_order": "none"}, "notes_on_the_results": {"notes": ["The least direct gap is only 1.44 eV in r²SCAN+rVV10, whose gaps are usually too narrow, so the electronic permittivity and the figures that grow with it may be too large. In our tests r²SCAN's ε∞ was 7% above measurement in GaAs, but 29% in Cu₂O, whose band edge has d states.", "Of the 12.0 that the ions add to the mean permittivity, 4.93 comes from the vibration at 56 cm⁻¹ (kinetic energy 69% Ca and 24% Sb) and 1.39 from that at 91 cm⁻¹ (66% Ca and 28% Sb). The polar vibrations' mean frequency, weighted by what each adds and taken over inverse squares, is 75 cm⁻¹.", "The lowest optical vibration's kinetic energy is 50% Sb and 45% Ca, and the highest one's 72% P and 28% Ca.", "The structure's symmetry forbids piezoelectricity."]}, "run_times": {"this_property": ["r²SCAN+rVV10 finite-difference Γ-point phonons with their ground state (20 atoms, 36 k-points): 3.4 min on 16 vCPUs (AMD EPYC).", "r²SCAN DFPT permittivity and Born charges with their ground state (20 atoms, 36 k-points, further k-points of its own for the field's response): 88 s on 16 vCPUs (AMD EPYC).", "Together these used 77 vCPU-minutes."]}}